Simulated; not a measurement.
{"formula": "LaMgPd2In4", "space_group": "Amm2", "property": "optical response and colour of a metal", "method": {"name": "r²SCAN", "program": "dft", "known_error": "In our tests on 21 metals, its reflectance near 633 nm missed the measured one by 4 percentage points in the median, but by 19 to 28 in copper, TiN and AuAl₂, and in an earlier test by 38 in VN."}, "notes": ["The spectrum is that of independent particles, without local fields or spin–orbit coupling. The free electrons' damping isn't calculated, but taken as 0.1 eV. The transitions between bands are smeared by 0.1 eV, and their lifetimes, which would smooth peaks and dips, are left out.", "A reflectance is a flat surface's at normal incidence, and the colour is that of its mirror reflection in daylight. They and ε are means over polarisations. The film is free-standing and has that mean ε, and the sunlight is AM1.5G. The sphere is far smaller than the wavelength, and a value for a range is a mean over photon energy.", "r²SCAN misplaces the f levels of La, so the transitions from or to them are unreliable.", "The lowest plasmon is taken as the first energy at which ε₁ rises through zero with an ε₂ under 2, or under 5 if that zero is sharp. The strongest peak of energy loss can lie far higher. Over 8 eV ε₁ often grazes zero, so the plasmon can be many eV wide, and another zero could have counted. Its energy hasn't been tested against measurement."], "values": {"unscreened_plasma_energy_of_free_electrons_eV": 3.74, "least_unscreened_plasma_energy_over_polarisations_eV": 3.51, "polarisation_of_plasmon_and_onset": "along b", "lowest_plasmon_eV": 11.99, "interband_onset_eV": null, "reflectance_percent": {"450 nm": 56, "550 nm": 58, "633 nm": 59, "650 nm": 59}, "permittivity_at_633_nm": {"ε1": -4.7, "ε2": 21}, "interband_ε2": {"0.5 eV": 62, "0.75 eV": 52, "1 eV": 44, "1.25 eV": 36, "1.5 eV": 28, "2 eV": 20, "3 eV": 13, "5 eV": 5.6}, "plasmonic_quality_−ε1/ε2_at_633_nm": 0.23, "colour_CIELAB": {"L*": 80, "a*": 1, "b*": 1, "C*": 1}, "sunlight_absorbed_by_an_opaque_piece_percent": 38, "daylight_through_a_10_nm_film_percent": 23, "width_of_hyperbolic_range_eV": 0.0, "absorption_of_a_small_sphere_in_water_um2_per_um3": {"400 to 700 nm": 15, "700 to 1350 nm": 4.7}, "mean_interband_ε2_from_800_to_2500_nm": 43}, "structure": {"cell": {"a": 7.786, "b": 4.51, "c": 10.208}, "sites": [["La", "2a", 0, 0, 0], ["Mg", "2b", 0.5, 0, 0.1332], ["Pd", "2a", 0, 0, 0.2809], ["Pd", "2b", 0.5, 0, 0.862], ["In", "4c", 0.213, 0, 0.7078], ["In", "4c", 0.3086, 0, 0.4211]], "relaxed_in": "r²SCAN", "starting_structure": "a calculated one from the Open Quantum Materials Database"}, "ground_state": {"method": "r²SCAN", "program": "dft", "energy_above_hull_meV_per_atom": 42, "magnetic_order": "none"}, "notes_on_the_results": {"notes": ["The free electrons' plasma energy is 3.74 eV (3.5 along a, 4.0 along b and 3.7 along c). The plasmon is given for light polarised along b, where the crystal conducts best. That polarisation's ε₁ first rises through zero at 0.75 eV, but with an ε₂ of 48 that is too damped to count as a plasmon. The lowest zero that is sharp, or has little loss, is the plasmon at 11.99 eV.", "For light polarised along b, the ε₂ of the transitions between bands is already over 1 at 0.3 eV, the lowest energy that is looked at, so no onset is given. A clear window, in which it stays under 1 just above the plasmon, is looked for only where the plasmon lies under 5 eV.", "At 633 nm, by axis, ε is −4.3 + 20i along a, −0.91 + 18i along b and −9.0 + 24i along c. Depending on the polarisation, it reflects 58% along a, 53% along b and 64% along c, a contrast of 11 points.", "The absorption of a small sphere of it in water has no strong, clear peak between 0.5 and 5 eV, but rises to 94 μm² per μm³ by 5 eV. The sphere's plasmon needs ε₁ near −3.5 and a small ε₂.", "From 0.58 eV to 0.97 eV, ε₁ is negative for one polarisation and positive for another, and that is the widest of several such stretches. But to count as hyperbolic it has to be larger in size than ε₂ in both, and no such range is 0.05 eV wide. Within that stretch it comes nearest at 0.77 eV, where ε is −33 + 56i along a, 0.55 + 48i along b and 14 + 60i along c."]}, "run_times": {"this_property": ["r²SCAN single point with independent-particle optics (8 atoms, 400 k-points, 200-point k-mesh for the optics, 129 bands, k·p interpolation between the k-points): 1.9 min on 4 vCPUs (AMD EPYC)."]}}